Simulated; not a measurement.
{"formula": "Mo2CrIr5", "space_group": "Amm2", "property": "relaxed structure and formation energy", "method": {"name": "r²SCAN", "program": "dft", "known_error": "On magnetic metals in our tests, it missed measured formation enthalpies by 0.08 eV per atom and volumes by 2% on average. Its competing phases and elements may have used any of our builds. Put on one zero, their energies agreed within 0.13 meV per atom in nine of ten, but about one magnetic run in fifty ended in another state."}, "notes": ["A learned potential took the relaxation's first steps, and DFT finished it. No distortion of lower symmetry was looked for, except any that an order of spins or orbitals brings, so the crystal may be unstable against one.", "The values with spin–orbit coupling rest on a further run, with no atom moved and the spins started along c. All the others leave it out.", "The hull is built from a list of measured and predicted phases of these elements, in the same method. Most of those were relaxed by a learned potential and then loosely by DFT, which in a few left the potential's cell as it was.", "In our tests the cohesive energies of 22 transition metals missed by 0.4 eV per atom on average, and a compound carries its elements' errors in proportion.", "The states at the Fermi level are averaged over about 0.1 eV.", "A label such as Mo1 counts that element's sites, in the structure's order.", "The formation energy is relative to bcc Mo, antiferromagnetic bcc Cr and fcc Ir.", "Our list of phases has no other structure of this formula, so none was compared.", "r²SCAN puts the magnetic metals Cr, Fe and Co too low in energy beside many of their compounds, so one that has been made can seem unstable, most of all where that element is among its competing phases. In our tests, the formation energies of CoSb, Co₂P, Zr₂Co, HfCo₂, FeGe, FeSi and Cr₃Si lay about 0.1 to 0.2 eV per atom above measured ones, but those of Pt's alloys with Cr or Fe (CrPt₃, FePt, FePt₃ and Fe₃Pt) lay about as far below.", "r²SCAN can give a metal moments that are too large, or that the real one lacks, and can choose the wrong order."], "values": {"formation_energy_eV_per_atom": -0.286, "energy_above_hull_meV_per_atom": 47, "cohesive_energy_eV_per_atom": 6.58, "band_gap_eV": 0.0, "states_at_fermi_level_per_eV_per_atom": 0.63, "unenhanced_sommerfeld_coefficient_mJ_per_K2_per_mol_of_atoms": 1.48, "density_g_per_cm3": 17.55, "volume_Å3_per_atom": 14.25, "magnetic_order": "antiferromagnetic", "kind_of_order_is_decided_in_this_method": true, "net_moment_μB_per_formula_unit": 0.0, "formation_energy_with_spin_orbit_eV_per_atom": -0.286, "band_gap_with_spin_orbit_eV": 0.0, "states_at_fermi_level_with_spin_orbit_per_eV_per_atom": 0.63, "dimensions_of_bonding": 3, "is_polar": true, "nearest_neighbours_Å": {"Cr–Ir": 2.66, "Mo–Ir": 2.68, "Ir–Ir": 2.69}, "neighbours": {"Mo1": "8 Ir (2 at 2.68, 4 at 2.71 and 2 at 2.81 Å), 2 Cr at 2.73 Å and 2 Mo at 2.73 Å [anticuboctahedron]", "Mo2": "10 Ir (8 at 2.70 and 2 at 2.80 Å) and 2 Mo at 2.73 Å [anticuboctahedron]", "Cr": "10 Ir at 2.66 to 2.82 Å and 2 Mo at 2.73 Å [anticuboctahedron]", "Ir1": "8 Ir (4 at 2.69, 2 at 2.74 and 2 at 2.76 Å), 2 Mo at 2.70 Å and 2 Cr at 2.73 Å [anticuboctahedron]", "Ir2": "2 Cr at 2.66 Å, 4 Mo at 2.68 to 2.81 Å and 6 Ir at 2.69 to 2.75 Å [anticuboctahedron]", "Ir3": "2 Cr at 2.68 and 2.82 Å, 4 Mo (2 at 2.70 and 2 at 2.71 Å) and 6 Ir (3 at 2.73, 2 at 2.74 and 1 at 2.76 Å) [anticuboctahedron]"}, "lowest_mixture_of_other_formulas": [{"formula": "MoIr2", "space_group": "Pnma", "share_of_atoms": 0.75, "formation_energy_eV_per_atom": -0.361, "structure_is_from": "Alexandria"}, {"formula": "CrIr", "space_group": "Pmma", "share_of_atoms": 0.25, "formation_energy_eV_per_atom": -0.249, "structure_is_by_analogy": true}], "energy_above_that_mixture_meV_per_atom": 47}, "structure": {"cell": {"a": 4.372, "b": 5.466, "c": 9.54}, "sites": [["Mo", "2a", 0, 0, 0], ["Mo", "2a", 0, 0, 0.4991], ["Cr", "2b", 0.5, 0, 0.1713], ["Ir", "2b", 0.5, 0, 0.6649], ["Ir", "4d", 0, 0.2487, 0.2427], ["Ir", "4e", 0.5, 0.2504, 0.9132]], "relaxed_in": "r²SCAN", "before_relaxation": {"source": "a calculated one, made by putting other elements into a structure from the Materials Project or the Crystallography Open Database and relaxing it with the learned potential PET-OMat", "space_group": "Amm2", "cell": {"a": 4.37, "b": 5.489, "c": 9.578}, "sites": [["Mo", "2a", 0, 0, 0], ["Mo", "2a", 0, 0, 0.4972], ["Cr", "2b", 0.5, 0, 0.1664], ["Ir", "2b", 0.5, 0, 0.6634], ["Ir", "4d", 0, 0.2473, 0.2418], ["Ir", "4e", 0.5, 0.2498, 0.9131]]}}, "run_times": {"relaxation_and_ground_state": ["r²SCAN single point, 9 runs (8 atoms): from 15 s (441 k-points, light settings) to 42 s (384 k-points, spin-polarised, light settings) on 4 vCPUs (AMD EPYC), summing to 4.4 min.", "r²SCAN single point, 10 runs (spin-polarised): from 16 s (16 atoms, 245 k-points, light settings) to 46 s (16 atoms, 480 k-points) on 16 vCPUs (AMD EPYC), summing to 4.3 min.", "r²SCAN relaxation, 3 runs (spin-polarised): from 23 s (8 atoms, 320 k-points, 6 steps) to 42 s (16 atoms, 180 k-points, 5 steps) on 16 vCPUs (AMD EPYC), summing to 1.7 min.", "r²SCAN single point (8 atoms, 360 k-points, spin-polarised, light settings): 78 s on 4 vCPUs (AMD EPYC).", "r²SCAN single point with band energies (16 atoms, 480 k-points, bands at 188 k-points, spin-polarised): 82 s on 16 vCPUs (AMD EPYC).", "r²SCAN single point with density of states (16 atoms, 108 k-points, 864-point k-mesh for the density of states, spin-polarised): 41 s on 16 vCPUs (AMD EPYC).", "r²SCAN+SOC single point with density of states (16 atoms, 108 k-points, 864-point k-mesh for the density of states): 77 s on 16 vCPUs (AMD EPYC).", "Together these used 2.9 vCPU-hours."]}}